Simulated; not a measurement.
{"formula": "AsS2", "space_group": "P2_1", "property": "point defect", "of": {"defect": "Br on S's site", "site": ["S", "2a", 0.3191, 0.5065, 0.4359]}, "method": {"name": "HSE06 supercell at one k-point, with the atoms held where r²SCAN+rVV10 left them after a search in PBEsol, and corrected for its size", "program": "VASP 6.6.1, with our DFT code for the band gap and the permittivities, and pydefect 0.10.1 for the correction", "known_error": "Twenty donors' levels were 0.13 eV from measured ones on average, but the eight deeper than 0.1 eV were 0.3 off and the worst 1.2."}, "notes": ["Charges from +1 to −1 were calculated, in a supercell of 72 atoms whose images lie 10.0 Å apart. There, at one mean-value k-point, away from Γ, VASP relaxed twelve defect structures with PBEsol, and then, with r²SCAN+rVV10, the best at each charge that the defect held. A relaxation stops, often at its first step in the second functional, once it is predicted to gain under 4 meV more in the first or 8 meV in the second, and that gain is counted. One that runs out of steps may have up to 50 meV left. The size correction (after Kumagai and Oba) uses a static permittivity of 7.4 to 13.7 by axis. Of three sites it is on the one that is lowest at a charge of +1, by 0.03 and 0.40 eV in PBEsol. Its other charges were started only there, and on another site its levels may differ. Of the eight sites that S has, only three were calculated.", "Only the nearest neighbours are listed, so longer bonds may be left out.", "The remaining notes are on the crystal's structure and ground state.", "The gap in r²SCAN+rVV10 is typically 20 to 30% too narrow, by our tests."], "caution": "The crystal's structure or ground state is in some doubt; see the notes after the results.", "structure": {"cell": {"a": 7.154, "b": 10.007, "c": 7.922, "beta": 106.16}, "sites": [["As", "2a", 0.0355, 0, 0.3759], ["As", "2a", 0.1107, 0.5092, 0.1562], ["As", "2a", 0.2676, 0.2839, 0.9375], ["As", "2a", 0.4055, 0.2906, 0.4684], ["S", "2a", 0.0509, 0.2848, 0.6594], ["S", "2a", 0.0532, 0.2877, 0.1117], ["S", "2a", 0.237, 0.9742, 0.6592], ["S", "2a", 0.2693, 0.0007, 0.2194], ["S", "2a", 0.3186, 0.5054, 0.9783], ["S", "2a", 0.3191, 0.5065, 0.4359], ["S", "2a", 0.3616, 0.7885, 0.6858], ["S", "2a", 0.3957, 0.8154, 0.2457]], "relaxed_in": "r²SCAN+rVV10", "starting_structure": "a calculated one from the Materials Project"}, "values": {"host_band_gap_eV": 2.06, "stable_charges": [1, -1], "transition_levels": [{"charges": "+1/-1", "above_valence_band_eV": 1.17, "below_conduction_band_eV": 0.88}]}, "ground_state": {"method": "r²SCAN+rVV10", "program": "our DFT code", "energy_above_hull_meV_per_atom": 18, "magnetic_order": "none"}, "notes_on_the_results": {"notes": ["VASP then ran HSE06 on three of the defect's structures and on the perfect cell, with the atoms held. Those are the states that were stable in r²SCAN or might become so, and the hybrid hasn't tested any other charge. The valence-band top is the perfect cell's highest level, moved by r²SCAN's step from its k-point to the true top, and the gap of 2.1 eV is HSE06's by our DFT code.", "As the Fermi level rises through the gap, the defect's charge goes from +1 to −1. (+1/−1) lies 1.17 eV above the valence-band top and 0.88 eV below the conduction-band bottom. It takes more than one electron at once (negative U), and there the charge 0 lies 0.34 eV higher.", "Counting from the valence-band top, the study from r²SCAN+rVV10's energies, in the same gap, has (+1/−1) at 1.14 eV.", "At a charge of +1, it has 1 As at 2.40 Å, where S had 2 As at 2.24 to 2.30 Å, and one As atom has moved 0.8 Å away from the defect's site. At a charge of −1, it has 1 As at 2.38 Å, where S had 2 As at 2.24 to 2.30 Å, and one S atom has moved 0.7 Å towards the defect's site.", "The remaining notes are on the crystal's structure and ground state.", "Only estimates put some other structures of this formula higher, so one may still be lower. They rest partly on a stored DFT result in ABINIT's r²SCAN, shifted by a fit to the scale of our DFT code's r²SCAN+rVV10, and partly on a structure that a learned potential relaxed, and DFT didn't."]}, "run_times": {"this_property": ["Our DFT code, r²SCAN single point (24 atoms, 20 k-points): 17 s on 4 vCPUs (AMD EPYC).", "Our DFT code, r²SCAN single point (24 atoms, 72 k-points): 19 s on 16 vCPUs (AMD EPYC).", "Our DFT code, r²SCAN single point with band energies, 2 runs (24 atoms): 12 s (40 k-points, bands at 4 k-points) and 29 s (20 k-points, bands at 69 k-points) on 16 vCPUs (AMD EPYC).", "Our DFT code, r²SCAN single point with band energies (24 atoms, 20 k-points, bands at 5 k-points): 25 s on 4 vCPUs (AMD EPYC).", "Our DFT code, HSE06 single point (24 atoms, 36 k-points): 2.6 min on 32 vCPUs (AMD EPYC).", "Our DFT code, r²SCAN DFPT Γ-point phonons, permittivity and Born charges with their ground state (24 atoms, 40 k-points, 40-point k-mesh for the density and further k-points of its own for the field's response): 3.9 min on 16 vCPUs (AMD EPYC).", "pydefect, finite-size charge corrections, 13 runs: 2 to 4 s each on 4 vCPUs, summing to 37 s.", "Its runs, timed or not, include those on the perfect crystal, and the semilocal search for the defect's structures."]}}